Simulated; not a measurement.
{"conductor": "NiSi (MnP type)", "space_group": "Pnma (62)", "shape": "a free-standing (010) film", "atoms_in_the_bare_cut's_repeat": "Ni36Si36", "cover_on_the_upper_face": "H", "nominal_thickness_nm_at_r²SCAN's_lattice": 3.0, "series": ["The (010) films of NiSi (MnP type), with H on the upper face", "Covers on the 3.00 nm (010) film of NiSi (MnP type)"], "about": "The ballistic conductance counts the channels that are open along the current, with the atoms at rest. It's the most that this perfect periodic structure could pass, with ideal contacts, and isn't a resistivity: a real line conducts far less once it's longer than a mean free path, and roughness can scatter its surface's states most.", "method": "Plane-wave PAW DFT in VASP, in r²SCAN, PBEsol and RPBE, at 450 eV, with the datasets H, Si and Ni, about 13 Å of vacuum and no dipole correction. The structure is r²SCAN's, and in PBEsol and RPBE it's scaled evenly to that method's own bulk volume, without being relaxed again. The self-consistent run, which gives the work function, has a Gaussian smearing of 0.06 eV, and k-points that span 60 Å or more. In its fixed potential we took the bands and their slopes at 162 k-points in r²SCAN. Our own script then continued each level linearly across its cell of that mesh, found the chemical potential at 300 K, and averaged the number of open channels over the electrons' energies. The bulk's values are calculated likewise, along the same direction. The nominal thickness is that of a layer that holds the conductor's atoms at the bulk's mean volume for an atom. The adsorption energy is over the bare film and half of a molecule of H2, at 0 K and with no zero-point energy, so a negative one binds. 1 fΩ m² is 10⁻¹⁵ Ω m², and one quantum is 77.5 µS.", "structure_found_by": "It's a flat cut through the crystal. It keeps r²SCAN's bulk lattice along its plane, in the shortest repeat. PBEsol relaxed all its atoms, both as cut and from a shaken start with no symmetry. The shaken one ended no lower, to within 17 meV, so r²SCAN then relaxed the other. Longer repeats and other packings weren't searched, so it needn't be the lowest form, and a real film might reconstruct or break up. One H atom in each repeat was then set on the upper face at 6 places in turn, and the whole film was shaken and relaxed in PBEsol. Those ended up to 0.63 eV apart, and r²SCAN relaxed the lowest, in any symmetry that it nearly had and that cost it no energy. It did the same for the next that was over 0.02 eV higher, and this is the lower of the two. Other coverages, other orders and starts beneath the face weren't tried. The cover has one atom in each repeat of the bare film, or 3.5 per nm². It's perfectly ordered, so it changes the bands but scatters nothing. Its atoms lie 5.1 Å apart, in rows that are 5.6 Å apart and run at 0° to [100] and 90° to [001]. r²SCAN's relaxation has 0.1 eV of smearing, and k-points that span 40 Å or more. With those it also tried a start with parallel moments and one with mixed signs. No moment of 0.1 μB stayed that lowers the cell by 3 meV, so the final runs start with no spin.", "tests": "Our sums gave free electrons' exact conductance within 1% in one, two and three dimensions, but they can miscount at a node or a small gap, usually upwards, unless the mesh there is very fine. Several metals' bulk conductances are within about 1% of those that a second code, our DFT code, gave by another method, and CoSi's and CuAl2's within 3%. A finer mesh moved most tested bulks' by at most about 1%. In seven films, of Cu, Ru, Mo, NiAl, MoP, CoSi and NbAs, a cutoff of 600 eV, 5 Å more vacuum, denser k-points or a finer mesh for the bands moved r²SCAN's conductance by at most 1.1%, its excess energy by 0.4% and its work function by 0.03 eV (0.7%). ", "lab_check": "The conductance hasn't been checked against measurements. The work functions missed our check, on 24 clean faces of ten elements, in films of 1.5 nm or more, against Derry, Kern and Worth's recommended values (as arXiv:1902.07811 quotes them). On average r²SCAN's were 0.28 eV (5.9%) off, PBEsol's 0.20 eV (4.2%) and RPBE's 0.41 eV (8.7%), mostly too low, where our mark was 5%. Their changes between faces were 38 to 43% off, against a mark of 35%, though about 89% had the right sign.", "results": {"r²SCAN": {"ballistic_conductance_along": {"[100]": {"in_quanta_of_2e2_over_h_per_nm_of_width": 20.1, "per_area_of_the_cross_section_per_fOhm_m2": 0.519, "the_bulk's_per_fOhm_m2": 0.647, "over_the_bulk's": 0.802, "over_the_bare_film's": 0.899, "quanta_with_the_chemical_potential_shifted_by_eV": {"-0.2": 18.3, "-0.1": 18.6, "+0.1": 21.2, "+0.2": 22.3}, "conductivity_over_the_bulk's_if_all_states_had_one_lifetime": 0.634}, "[001]": {"in_quanta_of_2e2_over_h_per_nm_of_width": 13.7, "per_area_of_the_cross_section_per_fOhm_m2": 0.354, "the_bulk's_per_fOhm_m2": 0.502, "over_the_bulk's": 0.705, "over_the_bare_film's": 0.851, "quanta_with_the_chemical_potential_shifted_by_eV": {"-0.2": 13.4, "-0.1": 13.9, "+0.1": 13.6, "+0.2": 14.0}, "conductivity_over_the_bulk's_if_all_states_had_one_lifetime": 0.457}}, "density_of_states_at_the_chemical_potential_per_eV_and_atom_of_the_conductor": 0.266, "the_bulk's_density_of_states": 0.248, "mean_of_the_two_faces'_work_functions_eV": 4.81, "adsorption_energy_eV_per_atom": -0.52}, "PBEsol": {"lengths_scaled_by": 0.9976, "ballistic_conductance_along": {"[100]": {"in_quanta_of_2e2_over_h_per_nm_of_width": 20.1, "per_area_of_the_cross_section_per_fOhm_m2": 0.52, "the_bulk's_per_fOhm_m2": 0.654, "over_the_bulk's": 0.795, "over_the_bare_film's": 0.9, "quanta_with_the_chemical_potential_shifted_by_eV": {"-0.2": 18.4, "-0.1": 18.6, "+0.1": 21.1, "+0.2": 22.4}, "conductivity_over_the_bulk's_if_all_states_had_one_lifetime": 0.631}, "[001]": {"in_quanta_of_2e2_over_h_per_nm_of_width": 13.9, "per_area_of_the_cross_section_per_fOhm_m2": 0.36, "the_bulk's_per_fOhm_m2": 0.511, "over_the_bulk's": 0.704, "over_the_bare_film's": 0.848, "quanta_with_the_chemical_potential_shifted_by_eV": {"-0.2": 13.5, "-0.1": 14.1, "+0.1": 13.7, "+0.2": 14.2}, "conductivity_over_the_bulk's_if_all_states_had_one_lifetime": 0.455}}, "density_of_states_at_the_chemical_potential_per_eV_and_atom_of_the_conductor": 0.278, "the_bulk's_density_of_states": 0.258, "mean_of_the_two_faces'_work_functions_eV": 4.81, "adsorption_energy_eV_per_atom": -0.47}, "RPBE": {"lengths_scaled_by": 1.0158, "ballistic_conductance_along": {"[100]": {"in_quanta_of_2e2_over_h_per_nm_of_width": 19.6, "per_area_of_the_cross_section_per_fOhm_m2": 0.499, "the_bulk's_per_fOhm_m2": 0.637, "over_the_bulk's": 0.782, "over_the_bare_film's": 0.901, "quanta_with_the_chemical_potential_shifted_by_eV": {"-0.2": 18.0, "-0.1": 18.3, "+0.1": 20.7, "+0.2": 21.9}, "conductivity_over_the_bulk's_if_all_states_had_one_lifetime": 0.616}, "[001]": {"in_quanta_of_2e2_over_h_per_nm_of_width": 13.9, "per_area_of_the_cross_section_per_fOhm_m2": 0.353, "the_bulk's_per_fOhm_m2": 0.49, "over_the_bulk's": 0.72, "over_the_bare_film's": 0.896, "quanta_with_the_chemical_potential_shifted_by_eV": {"-0.2": 13.6, "-0.1": 13.9, "+0.1": 13.5, "+0.2": 14.0}, "conductivity_over_the_bulk's_if_all_states_had_one_lifetime": 0.468}}, "density_of_states_at_the_chemical_potential_per_eV_and_atom_of_the_conductor": 0.298, "the_bulk's_density_of_states": 0.276, "mean_of_the_two_faces'_work_functions_eV": 4.63, "adsorption_energy_eV_per_atom": -0.36}}, "agreement_on_the_conductance_per_area": {"[100]": {"range_across_methods_as_percent_of_their_mean": 4, "it_is": "below the bulk's in every method"}, "[001]": {"range_across_methods_as_percent_of_their_mean": 2, "it_is": "below the bulk's in every method"}}, "inside_the_film": {"about": "In r²SCAN. The shares of the conductance along [100] weigh each state by its projections on the atoms' spheres, which favour d orbitals.", "layers": 18, "spacings_of_the_top_layers_in_the_bulk_and_here_A": [[1.669, 1.529], [1.669, 1.658], [1.669, 1.669]], "the_cover": {"atoms_per_nm2": 3.5, "height_over_the_conductor's_highest_atom_A": 1.34, "bonds_within_1.25_times_its_shortest_A": {"Si": [1.49]}, "percent_of_the_conductance": 0.1}, "percent_of_the_conductance_by_layer_from_the_top": [["Ni2Si2", 6.2], ["Ni2Si2", 4.9], ["Ni2Si2", 5.1], ["Ni2Si2", 5.1], ["Ni2Si2", 5.2], ["Ni2Si2", 5.6], ["Ni2Si2", 5.6], ["Ni2Si2", 5.5], ["Ni2Si2", 5.4], ["Ni2Si2", 5.4], ["Ni2Si2", 5.6], ["Ni2Si2", 5.7], ["Ni2Si2", 5.6], ["Ni2Si2", 5.4], ["Ni2Si2", 5.3], ["Ni2Si2", 5.3], ["Ni2Si2", 5.6], ["Ni2Si2", 7.4]], "surface_states": {"about": "States with over three quarters of their weight within 5 Å of the outermost atoms. We haven't tested which of them are topological.", "percent_of_the_conductance": 0, "percent_of_the_atoms_that_lie_there": 40}}, "structure_in_r²SCAN": {"repeat_A": [[5.1166, 0.0, 0.0], [0.0, 5.5713, 0.0]], "currents'_directions": {"[100]": [1.0, 0.0, 0.0], "[001]": [0.0, -1.0, 0.0]}, "atoms_A": [["Si", 4.222, 0.39, 7.583], ["Si", 1.664, -3.157, 7.586], ["Ni", 5.049, -1.723, 7.662], ["Ni", 2.491, -1.045, 7.662], ["Si", 3.488, -2.315, 9.191], ["Si", 0.929, -0.453, 9.191], ["Ni", 2.595, 1.075, 9.196], ["Ni", 0.037, -3.843, 9.196], ["Si", 4.2, 0.468, 10.852], ["Si", 1.641, -3.237, 10.852], ["Ni", 5.075, -1.725, 10.883], ["Ni", 2.517, -1.043, 10.883], ["Si", 3.473, -2.322, 12.531], ["Si", 0.915, -0.447, 12.532], ["Ni", 2.602, 1.062, 12.529], ["Ni", 0.044, -3.83, 12.53], ["Si", 4.201, 0.471, 14.195], ["Si", 1.643, -3.24, 14.195], ["Ni", 5.076, -1.725, 14.194], ["Ni", 2.518, -1.044, 14.192], ["Si", 3.474, -2.315, 15.861], ["Si", 0.917, -0.456, 15.861], ["Ni", 2.598, 1.06, 15.864], ["Ni", 0.039, -3.83, 15.865], ["Si", 4.2, 0.471, 17.533], ["Si", 1.643, -3.242, 17.534], ["Ni", 5.077, -1.728, 17.53], ["Ni", 2.519, -1.043, 17.53], ["Si", 3.475, -2.314, 19.201], ["Si", 0.918, -0.458, 19.2], ["Ni", 2.599, 1.059, 19.203], ["Ni", 0.04, -3.831, 19.202], ["Si", 4.202, 0.466, 20.869], ["Si", 1.643, -3.241, 20.869], ["Ni", 5.077, -1.729, 20.869], ["Ni", 2.519, -1.046, 20.872], ["Si", 3.476, -2.319, 22.538], ["Si", 0.916, -0.459, 22.539], ["Ni", 2.598, 1.056, 22.536], ["Ni", 0.041, -3.834, 22.535], ["Si", 4.202, 0.464, 24.204], ["Si", 1.642, -3.247, 24.205], ["Ni", 5.077, -1.733, 24.206], ["Ni", 2.518, -1.05, 24.206], ["Si", 3.475, -2.325, 25.873], ["Si", 0.917, -0.467, 25.878], ["Ni", 2.598, 1.048, 25.87], ["Ni", 0.04, -3.838, 25.874], ["Si", 4.196, 0.462, 27.541], ["Si", 1.642, -3.258, 27.545], ["Ni", 5.077, -1.739, 27.546], ["Ni", 2.52, -1.058, 27.543], ["Si", 3.467, -2.342, 29.206], ["Si", 0.911, -0.466, 29.209], ["Ni", 2.599, 1.042, 29.214], ["Ni", 0.037, -3.847, 29.213], ["Si", 4.195, 0.449, 30.884], ["Si", 1.635, -3.261, 30.881], ["Ni", 5.067, -1.748, 30.862], ["Ni", 2.513, -1.067, 30.86], ["Si", 3.465, -2.325, 32.556], ["Si", 0.916, -0.478, 32.527], ["Ni", 2.592, 1.034, 32.535], ["Ni", 0.033, -3.857, 32.544], ["Si", 4.206, 0.375, 34.197], ["Si", 1.628, -3.228, 34.177], ["Ni", 5.071, -1.736, 34.18], ["Ni", 2.482, -1.075, 34.238], ["Si", 3.472, -2.447, 35.745], ["Si", 0.904, -0.419, 35.89], ["Ni", 2.632, 1.044, 35.652], ["Ni", 0.069, -3.871, 35.623], ["H", 0.701, 4.516, 37.227]]}, "run_times": ["r²SCAN relaxation of a bulk crystal, in VASP, 2 runs (8 atoms): 88 to 351 s each on 16 vCPUs (AMD EPYC).", "r²SCAN bands of a bulk crystal, in VASP (8 atoms): 718 s on 32 vCPUs (AMD EPYC).", "PBEsol relaxation of a bulk crystal, in VASP, which ended unfinished (8 atoms): 273 s on 16 vCPUs (AMD EPYC).", "PBEsol relaxation of a bulk crystal, in VASP (8 atoms): 122 s on 16 vCPUs (AMD EPYC).", "PBEsol bands of a bulk crystal, in VASP (8 atoms): 364 s on 32 vCPUs (AMD EPYC).", "RPBE relaxation of a bulk crystal, in VASP, which ended unfinished (8 atoms): 314 s on 16 vCPUs (AMD EPYC).", "RPBE relaxation of a bulk crystal, in VASP (8 atoms): 87 s on 16 vCPUs (AMD EPYC).", "RPBE bands of a bulk crystal, in VASP (8 atoms): 421 s on 32 vCPUs (AMD EPYC).", "PBEsol relaxation of a film, in VASP, 10 runs (72 to 73 atoms): 1,791 to 16,600 s each on 32 vCPUs (AMD EPYC, Intel Xeon).", "r²SCAN relaxation of a film, in VASP, 3 runs (72 to 73 atoms): 3,991 to 14,980 s each on 32 vCPUs (AMD EPYC, Intel Xeon).", "r²SCAN single point of a film, in VASP, 7 runs (72 to 73 atoms): 3,861 to 30,364 s each on 32 vCPUs (AMD EPYC, Intel Xeon).", "r²SCAN bands of a film, in VASP, 2 runs (72 to 73 atoms): 14,035 to 26,841 s each on 32 vCPUs (AMD EPYC, Intel Xeon).", "r²SCAN single point of a bulk crystal, in VASP (8 atoms): 231 s on 16 vCPUs (AMD EPYC).", "PBEsol bands of a film, in VASP, 2 runs (72 to 73 atoms): 7,988 to 14,019 s each on 32 vCPUs (AMD EPYC, Intel Xeon).", "PBEsol single point of a bulk crystal, in VASP (8 atoms): 307 s on 16 vCPUs (AMD EPYC).", "RPBE bands of a film, in VASP, 2 runs (72 to 73 atoms): 9,175 to 19,148 s each on 32 vCPUs (AMD EPYC).", "RPBE single point of a bulk crystal, in VASP (8 atoms): 152 s on 16 vCPUs (AMD EPYC).", "r²SCAN relaxation of a molecule, in VASP, 2 runs (2 atoms): 26 to 31 s each on 16 vCPUs (AMD EPYC).", "r²SCAN single point of a molecule, in VASP (2 atoms): 12 s on 16 vCPUs (AMD EPYC).", "PBEsol single point of a film, in VASP (72 atoms): 3,100 s on 32 vCPUs (Intel Xeon).", "PBEsol relaxation of a molecule, in VASP, 2 runs (2 atoms): 6 to 11 s each on 16 vCPUs (AMD EPYC, Intel Xeon).", "PBEsol single point of a molecule, in VASP (2 atoms): 7 s on 16 vCPUs (AMD EPYC).", "RPBE single point of a film, in VASP (72 atoms): 2,795 s on 32 vCPUs (Intel Xeon).", "RPBE relaxation of a molecule, in VASP, 2 runs (2 atoms): 6 to 25 s each on 16 vCPUs (AMD EPYC).", "RPBE single point of a molecule, in VASP (2 atoms): 8 s on 16 vCPUs (AMD EPYC)."]}